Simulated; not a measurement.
{"formula": "Hf2Zr4In3C3", "space_group": "C2/c", "property": "relaxed structure and formation energy", "method": {"name": "r²SCAN", "program": "dft", "known_error": "On alloys and other crystals with few anions or none in our tests, it missed measured formation enthalpies by 0.05 eV per atom and volumes by 1.5% on average. Its competing phases and elements may have used any of our builds. Put on one zero, their energies agreed within 0.13 meV per atom in nine of ten, but about one magnetic run in fifty ended in another state."}, "notes": ["A learned potential took the relaxation's first steps, and DFT finished it. No distortion of lower symmetry was looked for, except any that an order of spins or orbitals brings, so the crystal may be unstable against one.", "The values with spin–orbit coupling rest on a further run, with no atom moved. All the others leave it out.", "The hull is built from a list of measured and predicted phases of these elements, in the same method. Most of those were relaxed by a learned potential and then loosely by DFT, which in a few left the potential's cell as it was.", "In our tests the cohesive energies of 22 transition metals missed by 0.4 eV per atom on average, and a compound carries its elements' errors in proportion.", "The states at the Fermi level are averaged over about 0.1 eV.", "A label such as Zr1 counts that element's sites, in the structure's order.", "Our list of phases has no other structure of this formula, so none was compared."], "values": {"formation_energy_eV_per_atom": -0.829, "energy_above_hull_meV_per_atom": 0, "cohesive_energy_eV_per_atom": 6.29, "band_gap_eV": 0.0, "states_at_fermi_level_per_eV_per_atom": 0.25, "unenhanced_sommerfeld_coefficient_mJ_per_K2_per_mol_of_atoms": 0.58, "density_g_per_cm3": 8.42, "volume_Å3_per_atom": 18.13, "magnetic_order": "none", "formation_energy_with_spin_orbit_eV_per_atom": -0.831, "band_gap_with_spin_orbit_eV": 0.0, "states_at_fermi_level_with_spin_orbit_per_eV_per_atom": 0.25, "dimensions_of_bonding": 3, "is_polar": false, "nearest_neighbours_Å": {"Hf–C": 2.26, "Zr–C": 2.3, "Hf–In": 3.16}, "neighbours": {"Hf": "3 C (2 at 2.26 and 1 at 2.27 Å), 1 Hf at 3.10 Å, 8 Zr (2 at 3.12, 4 at 3.34 and 2 at 3.36 Å) and 3 In (2 at 3.16 and 1 at 3.17 Å)", "Zr1 and Zr2": "3 C at 2.30 to 2.31 Å, 4 Hf at 3.12 to 3.36 Å, 5 Zr at 3.15 to 3.36 Å and 3 In at 3.16 to 3.17 Å", "In1 and In2": "2 Hf at 3.16 to 3.17 Å, 4 Zr at 3.16 to 3.17 Å and 6 In at 3.28 to 3.38 Å [anticuboctahedron]", "C1": "2 Hf at 2.27 Å and 4 Zr at 2.30 Å [CHf₂Zr₄ octahedron, angles 86 to 94°]", "C2": "2 Hf at 2.26 Å and 4 Zr (2 at 2.30 and 2 at 2.31 Å) [CHf₂Zr₄ octahedron, angles 86 to 95°]"}, "lowest_mixture_of_other_formulas": [{"formula": "Zr2InC", "space_group": "P6_3/mmc", "share_of_atoms": 0.5, "formation_energy_eV_per_atom": -0.832, "structure_is_from": "the Materials Project"}, {"formula": "Hf4Zr2In3C3", "space_group": "C2/c", "share_of_atoms": 0.5, "formation_energy_eV_per_atom": -0.825, "structure_is_from": "OQMD"}], "energy_above_that_mixture_meV_per_atom": 0}, "structure": {"cell": {"a": 10.04, "b": 5.796, "c": 15.322, "beta": 102.61}, "sites": [["Hf", "8f", 0.0572, 0.084, 0.9194], ["Zr", "8f", 0.1111, 0.4181, 0.0832], ["Zr", "8f", 0.2216, 0.416, 0.4168], ["In", "4e", 0, 0.5895, 0.25], ["In", "8f", 0.1634, 0.08, 0.2497], ["C", "4c", 0.25, 0.25, 0], ["C", "8f", 0.0822, 0.2467, 0.5]], "relaxed_in": "r²SCAN", "before_relaxation": {"source": "a calculated one from the Open Quantum Materials Database", "space_group": "C2/c", "cell": {"a": 10.07, "b": 5.816, "c": 15.387, "beta": 102.6}, "sites": [["Hf", "8f", 0.0573, 0.084, 0.9198], ["Zr", "8f", 0.1111, 0.4183, 0.0831], ["Zr", "8f", 0.2215, 0.416, 0.4169], ["In", "4e", 0, 0.5901, 0.25], ["In", "8f", 0.1637, 0.0817, 0.2497], ["C", "4c", 0.25, 0.25, 0], ["C", "8f", 0.0821, 0.2461, 0.5]]}}, "notes_on_the_results": {"notes": ["Through its 3 C, Hf shares edges with 1 Hf and 2 Zr, and corners with 1 Hf (Hf–C–Hf 180°) and 8 Zr. Through its 3 C, each Zr shares edges with 1 Hf and 2 Zr, and corners with 4 Hf and 5 Zr (Zr–C–Zr 93 to 180°). That count leaves out In.", "The formation energy is relative to hcp Hf, ω-Zr (lower in r²SCAN than its usual form), tetragonal In and graphite.", "No lower state came from starting with parallel spins."]}, "run_times": {"relaxation_and_ground_state": ["The learned potential PET-MAD, first guess at the structure, which DFT may not use (24 atoms): 13 s on 4 vCPUs (AMD EPYC).", "r²SCAN single point, 5 runs (24 atoms): from 8 s (72 k-points, light settings) to 30 s (225 k-points) on 16 vCPUs, summing to 89 s.", "r²SCAN relaxation (24 atoms, 98 k-points, 5 steps): 55 s on 16 vCPUs (Intel Xeon).", "r²SCAN single point with band energies (24 atoms, 120 k-points, bands at 169 k-points): 51 s on 16 vCPUs (AMD EPYC).", "r²SCAN single point with density of states (24 atoms, 50 k-points, 400-point k-mesh for the density of states): 32 s on 16 vCPUs (AMD EPYC).", "r²SCAN+SOC single point with density of states (24 atoms, 50 k-points, 400-point k-mesh for the density of states): 99 s on 16 vCPUs (AMD EPYC).", "Together these used 88 vCPU-minutes."]}}